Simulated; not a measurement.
{"formula": "Ho3Ga5O12", "space_group": "Ia-3d", "property": "effective masses", "method": {"name": "r²SCAN without spin–orbit coupling or phonons, as the bare bands' conductivity masses, averaged over each edge's carriers at 300 K", "program": "Our DFT code and BoltzTraP2 26.3.1"}, "notes": ["The distance to the next band is the least at one k-point, among the states within 0.1 eV of the edge.", "Real 4f levels, which are left out, can lie within the gap, and then take the place of a band edge.", "The remaining notes are on the crystal's structure and ground state.", "Ho is calculated as trivalent, with its 4f electrons held in the core, so their moment and levels are left out. Its PAW file is pslibrary's, regenerated with an added f projector that was set by agreement with VASP.", "The gap in r²SCAN is usually too narrow, but the 4f levels that are left out, above all Pr's and Tb's, can really lie inside a wide gap, and make the real one narrower still."], "caution": "Some of these results are doubtful; see the notes after them.", "structure": {"cell": {"a": 12.233}, "sites": [["Ho", "24c", 0.125, 0, 0.25], ["Ga", "16a", 0, 0, 0], ["Ga", "24d", 0.375, 0, 0.25], ["O", "96h", 0.0272, 0.0561, 0.6501]], "relaxed_in": "r²SCAN", "starting_structure": "a measured one from the Crystallography Open Database"}, "values": {"electron_mass_mₑ": 0.34, "electron_density_of_states_mass_mₑ": 0.33, "effective_density_of_conduction_states_at_300_K_per_cm3": 4.8e+18, "conduction_bottom_at": "Γ", "distance_to_the_next_conduction_band_eV": 1.26, "hole_mass_mₑ": 5.5, "hole_density_of_states_mass_mₑ": 14, "effective_density_of_valence_states_at_300_K_per_cm3": 1.3e+21, "valence_top_at": "Γ", "distance_to_the_next_valence_band_eV": 0.0}, "ground_state": {"method": "r²SCAN", "program": "our DFT code", "energy_above_hull_meV_per_atom": 0, "magnetic_order_without_4f_moments": "none"}, "notes_on_the_results": {"notes": ["Six bands meet at the valence top, to within 5 meV."], "on_the_method": {"known_error": "We have no test on bands as narrow as its holes', whose masses depend strongly on the functional, and whose real carriers often hop as small polarons."}}, "run_times": {"this_property": ["Our DFT code, r²SCAN single point with band energies, 8 runs (80 atoms, 3×3×3 k-mesh): from 10 s (bands at 1 k-point) to 5.8 min (bands at 320 k-points) on 16 vCPUs, summing to 13 min.", "BoltzTraP2, band interpolation and Boltzmann transport (80 atoms, 23 bands, 91 irreducible k-points): 5 s on 4 vCPUs (AMD EPYC).", "Together these used 3.6 vCPU-hours."]}}